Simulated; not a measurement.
{"formula": "Cs3IO5", "space_group": "Cmcm", "property": "point defect", "of": {"defect": "Cl on O's site", "site": ["O", "8g", 0.1921, 0.7481, 0.25]}, "method": {"name": "HSE06 supercell at one k-point, with the atoms held where r²SCAN left them after a search in PBEsol, and corrected for its size", "program": "VASP 6.6.1, with our DFT code for the band gap and the permittivities, and pydefect 0.10.1 for the correction"}, "notes": ["Charges from +1 to −1 were calculated, in a supercell of 54 atoms whose images lie 9.7 Å apart. There, at one mean-value k-point, away from Γ, VASP relaxed twelve defect structures with PBEsol, and then, with r²SCAN, the best at each charge that the defect held. A relaxation stops, often at its first step in the second functional, once it is predicted to gain under 4 meV more in the first or 8 meV in the second, and that gain is counted. One that runs out of steps may have up to 50 meV left. The size correction (after Kumagai and Oba) uses a static permittivity of 7.9 to 9.3 by axis. Of three sites it is on the one that is lowest at a charge of +1, by 0.09 and 0.47 eV in PBEsol. Its other charges were started only there, and on another site its levels may differ.", "VASP then ran HSE06 on three of the defect's structures and on the perfect cell, with the atoms held. Those are the states that were stable in r²SCAN or might become so, and the hybrid hasn't tested any other charge. The valence-band top is the perfect cell's highest level, moved by r²SCAN's step from its k-point to the true top, and the gap of 4.0 eV is HSE06's by our DFT code. These values leave out spin–orbit coupling, which hardly changes the ground state's gap.", "Only the nearest neighbours are listed, so longer bonds may be left out.", "The remaining notes are on the crystal's structure and ground state.", "The gap in r²SCAN is typically 20 to 30% too narrow, by our tests."], "caution": "Some of these results are doubtful; see the notes after them.", "structure": {"cell": {"a": 9.696, "b": 8.817, "c": 9.321}, "sites": [["Cs", "4c", 0, 0.2008, 0.25], ["Cs", "8e", 0.2711, 0, 0], ["I", "4c", 0, 0.7415, 0.25], ["O", "4c", 0, 0.5339, 0.25], ["O", "8f", 0, 0.1685, 0.5722], ["O", "8g", 0.1921, 0.7481, 0.25]], "relaxed_in": "r²SCAN", "starting_structure": "a calculated one from the Materials Cloud three-dimensional crystals database, as copied in the data set Massive Atomic Diversity"}, "values": {"host_band_gap_eV": 3.98, "stable_charges": [1, 0, -1], "transition_levels": [{"charges": "+1/0", "above_valence_band_eV": 1.53, "below_conduction_band_eV": 2.44}, {"charges": "0/-1", "above_valence_band_eV": 2.38, "below_conduction_band_eV": 1.6}]}, "ground_state": {"method": "r²SCAN", "program": "our DFT code", "energy_above_hull_meV_per_atom": 0, "magnetic_order": "none"}, "notes_on_the_results": {"notes": ["As the Fermi level rises through the gap, the defect's charge goes from +1 to 0, then −1. (+1/0) lies 1.53 eV above the valence-band top and 2.44 eV below the conduction-band bottom. (0/−1) lies 2.38 eV above the valence-band top and 1.60 eV below the conduction-band bottom.", "Counting from the valence-band top, the study from r²SCAN's energies, in the same gap, has (+1/0) at 1.48 eV; (0/−1) at 2.44 eV.", "At a charge of +1, it has 1 I at 2.55 Å, 3 O at 2.87 to 2.99 Å and 5 Cs at 3.02 to 3.52 Å, where O had 1 I at 1.86 Å, 3 O at 2.60 to 2.65 Å and 5 Cs at 3.01 to 3.31 Å, and lies 0.5 Å off the site. At a charge of 0, with one unpaired electron and 87% of the atoms' spin on two O and one I, it has 1 I at 2.79 Å, 5 Cs at 2.97 to 3.46 Å and 4 O at 3.19 to 3.35 Å, where O had 1 I at 1.86 Å, 3 O at 2.60 to 2.65 Å and 5 Cs at 3.01 to 3.31 Å, and lies 0.6 Å off the site. At a charge of −1, it has 1 I at 2.95 Å, 5 Cs at 3.01 to 3.40 Å and 4 O at 3.28 to 3.49 Å, where O had 1 I at 1.86 Å, 3 O at 2.60 to 2.65 Å and 5 Cs at 3.01 to 3.31 Å, and lies 0.8 Å off the site, and one Cs atom has moved 0.8 Å away from the defect's site.", "In the study in r²SCAN, the last electron at a charge of −1 is bound hardly more deeply, if at all, than one that traps itself in the perfect crystal, which gains 1.52 eV with its self-interaction avoided. So it may belong or pass to the host, and that charge may not be stable. HSE06 often makes so wide a gap too narrow, by a few tenths of an eV or, in the widest, by over 2 eV, so levels may lie further from one edge or both than is given, and one just inside the true gap may be missed."], "on_the_method": {"known_error": "Twenty donors' levels were 0.13 eV from measured ones on average, but the eight deeper than 0.1 eV were 0.3 off and the worst 1.2."}}, "run_times": {"this_property": ["Our DFT code, r²SCAN single point (18 atoms, 32 k-points): 17 s on 4 vCPUs (AMD EPYC).", "Our DFT code, HSE06 single point (18 atoms, 32 k-points): 71 s on 16 vCPUs (AMD EPYC).", "Our DFT code, r²SCAN single point with band energies (18 atoms, 64 k-points, bands at 4 k-points): 28 s on 4 vCPUs (AMD EPYC).", "Our DFT code, r²SCAN DFPT Γ-point phonons, permittivity and Born charges with their ground state (18 atoms, 36 k-points, further k-points of its own for the field's response): 55 s on 16 vCPUs (Intel Xeon).", "pydefect, finite-size charge corrections, 13 runs: 2 s each on 4 vCPUs, summing to 26 s.", "Its runs, timed or not, include those on the perfect crystal, and the semilocal search for the defect's structures."]}}